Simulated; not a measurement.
{"formula": "Cu2BeSnS4", "space_group": "I-42m", "property": "point defect", "of": {"defect": "Sn on Cu's site"}, "method": {"name": "r²SCAN supercell at one k-point, searched from several starting structures in PBEsol, corrected for its size, and set against HSE06's band edges", "program": "VASP 6.6.1, with our DFT code for the band edges and the permittivity, and pydefect 0.10.1 for the correction"}, "notes": ["The remaining notes are on the crystal's structure and ground state.", "r²SCAN puts Cu's and Ag's filled d levels too high, so such a compound's gap is typically 0.6 to 1.1 eV too narrow, and can close."], "caution": "Some of these results are doubtful; see the notes after them.", "structure": {"cell": {"a": 5.23, "c": 10.712}, "sites": [["Cu", "4d", 0, 0.5, 0.25], ["Be", "2a", 0, 0, 0], ["Sn", "2b", 0, 0, 0.5], ["S", "8i", 0.2243, 0.2243, 0.1255]], "relaxed_in": "r²SCAN", "starting_structure": "a calculated one, made by putting other elements into a structure from the Materials Project or the Crystallography Open Database and relaxing it with the learned potential PET-OMat"}, "values": {"host_band_gap_eV": 1.16, "stable_charges": [3, 2, 1, 0], "further_charges_may_be_stable": true, "transition_levels": [{"charges": "+3/+2", "above_valence_band_eV": 0.11, "below_conduction_band_eV": 1.05}, {"charges": "+2/+1", "above_valence_band_eV": 0.29, "below_conduction_band_eV": 0.86}, {"charges": "+1/0", "above_valence_band_eV": 1.13, "below_conduction_band_eV": 0.03, "kind": "shallow donor"}], "formation_energy_with_fermi_level_at_valence_band_top_eV": {"+3": 1.39, "+2": 1.5, "+1": 1.79, "0": 2.92}, "formation_energy_with_fermi_level_in_mid_gap_eV": 2.37, "growth_for_these_energies": {"favours_the_defect": "most", "chemical_potentials_from_elements_at_0_K_eV": {"Sn": -0.14, "Cu": 0.0}, "in_equilibrium_with": ["the phases into which the crystal would decompose, in its place", "solid SnS from the Materials Project", "solid Cu₃SnS₄ from Alexandria"]}, "unpaired_electrons": {"+3": 0, "+2": 1, "+1": 0}, "capture_of_a_carrier": {"charge_before": 2, "captures": "electron", "zero_phonon_line_eV": 0.86, "relaxation_energy_eV": 0.46, "mean_phonon_energy_meV": 32, "huang_rhys_factor": null, "classical_barrier_to_nonradiative_capture_eV": 0.09, "emission_peak_if_radiative_eV": 0.41, "emission_width_at_300_K_eV": 0.38}}, "ground_state": {"method": "r²SCAN", "program": "our DFT code", "energy_above_hull_meV_per_atom": 26, "magnetic_order": "none"}, "notes_on_the_results": {"notes": ["Charges from +3 to +1 were calculated, in a supercell of 48 atoms whose images lie 9.9 Å apart. There, at one mean-value k-point, away from Γ, VASP relaxed twelve defect structures with PBEsol, and then, with r²SCAN, the best at each charge that the defect held. A relaxation stops, often at its first step in the second functional, once it is predicted to gain under 4 meV more in the first or 8 meV in the second, and that gain is counted. One that runs out of steps may have up to 50 meV left. The size correction (after Kumagai and Oba) uses a static permittivity of 9.6 to 10.8 by axis, from our DFT code's perturbation theory with r²SCAN. That functional gives this crystal a direct gap of only 0.34 eV, so the permittivity is a rough one, from a coarse k-mesh that avoids the points of high symmetry.", "Aligned by the mean electrostatic potential, HSE06's valence-band top lies 0.69 eV below r²SCAN's, and its conduction-band bottom 0.10 eV above r²SCAN's, whose gap is 0.36 eV with the supercell's settings. These values leave out spin–orbit coupling, which hardly changes the ground state's gap. Unless it is said below, a deep level stays put while those edges move, so its depth changes by that edge's shift.", "The level (+1/0) is shallow: no supercell had that charge, and a hydrogen-like model with a calculated band mass of 0.21 free-electron masses binds it by roughly 0.026 eV.", "At a charge of +3, it has 4 S at 2.44 Å, where Cu had 4 S at 2.29 Å. At a charge of +2, with one unpaired electron and 81% of the atoms' spin on one Sn and four S, it has 4 S at 2.57 Å, where Cu had 4 S at 2.29 Å. At a charge of +1, it has 4 S at 2.63 to 2.75 Å and 1 Cu at 3.09 Å, where Cu had 4 S at 2.29 Å, and lies 0.6 Å off the site.", "These energies put the crystal 26 meV per atom above its competing phases of other formulas, which is within the functional's error, so it is taken as level with them, which narrows the chemical potentials' range or fixes them.", "At a charge of +2 the defect can capture an electron from the conduction-band bottom, which frees 0.86 eV. The atoms then move, by 8.3 amu^½ Å in mass-weighted distance, and give 0.46 eV to phonons, so the emission peaks at 0.41 eV. Of that relaxation, 0.06 eV is the correction for the cell's size, mostly for the ions' polarisation beyond it. The motion and its forces are only those within the cell. By the forces that set off that motion, the phonons' mean energy is 32 meV, and so the Huang–Rhys factor is 14. That makes the band 0.29 eV wide at half its height in the cold, and 0.38 eV at 300 K. The two states' parabolas cross 0.09 eV up, which is the classical barrier to capture without light. Any error in HSE06's gap passes into these energies. Stiff modes rule the phonons' mean energy, and far softer ones the atoms' motion, so that Huang–Rhys factor can't be trusted. In our tests in GaN, this method's emission peaks were 0.15 to 0.9 eV too low.", "No run was made at a charge of 0, so a deeper state there isn't ruled out. No run was made at a negative charge, since the search stops where PBEsol shows no level of the defect's own for more electrons, so such a state isn't ruled out. That near the valence-band top, and at so high a charge, (+3/+2) and (+2/+1) may not lie in the gap at all, given the error of the correction for the cell's size.", "The size correction reaches 2.3 eV, so the energy at a charge of +3 is less sure. The level (+3/+2) lies inside r²SCAN's own valence band, and would leave the gap if it moved with that edge to HSE06's. The level (+2/+1) lies inside r²SCAN's own valence band, and would leave the gap if it moved with that edge to HSE06's. The charge +2 is stable by only 0.09 eV, which is within this method's error, so it may not be stable at all. Only the nearest neighbours are listed, so longer bonds may be left out."], "on_the_method": {"known_error": "This sort of defect wasn't checked systematically, but donors' levels deeper than 0.1 eV were 0.4 eV from measured ones on average, and anion vacancies' 0.6 eV; formation energies were 0.5 eV off for Schottky and Frenkel pairs, nearly all in halides, and a like calculation of neutral oxygen vacancies was 0.8 eV off."}}, "run_times": {"this_property": ["Our DFT code, HSE06 single point with band energies (8 atoms, 5×5×5 k-mesh, bands at 1 k-point): 39 s on 16 vCPUs (AMD EPYC).", "Our DFT code, r²SCAN single point with band energies (8 atoms, 147 k-points, bands at 4 k-points): 9 s on 4 vCPUs (AMD EPYC).", "Our DFT code, r²SCAN DFPT permittivity and Born charges with their ground state (8 atoms, 75 k-points): 4.8 min on 4 vCPUs (AMD EPYC).", "Our DFT code, r²SCAN DFPT Γ-point phonons with their ground state (8 atoms, 75 k-points): 15 min on 4 vCPUs (AMD EPYC).", "pydefect, finite-size charge corrections, 17 runs: 2 to 3 s each on 4 vCPUs (AMD EPYC), summing to 36 s.", "Its runs, timed or not, include those on the perfect crystal, and any on an element, but not those behind its hull of competing phases."]}}